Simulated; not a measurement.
{"formula": "Cs2HfBr4Cl2", "space_group": "C2/m", "property": "electric field gradients and quadrupole couplings", "method": {"name": "r²SCAN+rVV10", "program": "dft", "known_error": "In our tests on 74 crystals, 83 quadrupole couplings of various elements lay typically 10% from the measured ones, and within 25% four times in five, though small ones can be far off."}, "notes": ["The gradients are for atoms at rest. Vzz is the tensor's principal value of largest size. A coupling is the size of eQVzz/h, for the isotope's tabulated quadrupole moment Q (Stone, IAEA, INDC(NDS)-0833, 2021).", "Spin–orbit coupling is left out, which can move the gradients at and beside Hf. In our tests it moved some heavy elements' by next to nothing, and Bi's in Bi₂Se₃ by over half.", "The remaining notes are on the crystal's structure and ground state.", "The gap of a halide in r²SCAN+rVV10 is typically 25 to 35% too narrow, by our tests."], "caution": "Some of these results are doubtful; see the notes after them.", "values": {"sites": {"Cs": {"Vzz_1e21_V_per_m2": 1.47, "asymmetry": 0.98, "isotope": "133Cs", "quadrupole_coupling_size_MHz": 0.122, "highest_NQR_line_MHz": 0.023}, "Hf": {"Vzz_1e21_V_per_m2": -11.0, "asymmetry": 0.03, "isotope": "177Hf", "quadrupole_coupling_size_MHz": 898, "highest_NQR_line_MHz": 192}, "Br": {"Vzz_1e21_V_per_m2": 15.4, "asymmetry": 0.23, "isotope": "79Br", "quadrupole_coupling_size_MHz": 115, "highest_NQR_line_MHz": 58.1}, "Cl": {"Vzz_1e21_V_per_m2": 6.09, "asymmetry": 0.24, "Vzz_axis": "towards a neighbouring Hf", "isotope": "35Cl", "quadrupole_coupling_size_MHz": 12.0, "highest_NQR_line_MHz": 6.08}}}, "structure": {"cell": {"a": 12.824, "b": 7.514, "c": 6.15, "beta": 88.76}, "sites": [["Cs", "4i", 0.3317, 0, 0.2614], ["Hf", "2a", 0, 0, 0], ["Br", "8j", 0.0846, 0.2478, 0.2371], ["Cl", "4i", 0.1566, 0, 0.7663]], "relaxed_in": "r²SCAN+rVV10", "starting_structure": "a calculated one from the Alexandria database"}, "ground_state": {"method": "r²SCAN+rVV10", "program": "dft", "energy_above_hull_meV_per_atom": 18, "magnetic_order": "none"}, "notes_on_the_results": {"notes": ["By Löwdin's projections, Cl's p orbital along the axis of Vzz holds 1.74 electrons, and the two across it 1.83 each on average. These counts move charge from anions to cations, so they compare only between sites with like neighbours, and to about 0.03 electron. In our tests an imbalance of under 0.2 electron followed the gradient poorly.", "Where the asymmetry is near 1, Vzz's sign and axis say little."]}, "run_times": {"this_property": ["r²SCAN+rVV10 single point with electric field gradients (9 atoms, 120 k-points): 25 s on 4 vCPUs (Intel Xeon).", "r²SCAN+rVV10 single point (9 atoms, 120 k-points): 33 s on 4 vCPUs (Intel Xeon).", "Together these used 3.9 vCPU-minutes."]}}